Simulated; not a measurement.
{"formula": "Tl3CePu2S6", "space_group": "C2/m", "property": "relaxed structure and formation energy", "method": {"name": "r²SCAN+rVV10", "program": "dft", "known_error": "On compounds of Pa to Cm in our tests, with or without rVV10, it missed over 50 measured formation enthalpies by 0.07 to 0.08 eV per atom and 147 volumes by 2.2% on average."}, "notes": ["A learned potential took the relaxation's first steps, and DFT finished it. No distortion of lower symmetry was looked for, except any that an order of spins or orbitals brings, so the crystal may be unstable against one.", "The values with spin–orbit coupling rest on a further run, with no atom moved and the spins started along c. All the others leave it out. With Pa to Cm we haven't tested the coupling's effect on the formation energy against measurement, and it can differ much between functionals and between programs.", "The hull is built from a list of measured and predicted phases of these elements, in the same method. Most of those were relaxed by a learned potential and then loosely by DFT, which in a few left the potential's cell as it was.", "In our tests the cohesive energies of Th to Cm missed by up to 1 eV per atom.", "Without spin–orbit coupling, which lowers free atoms of Tl, Pb, Bi and Po, the cohesive energy is too high.", "The density takes Pu's mass number as 244.", "A label such as Tl1 counts that element's sites, in the structure's order.", "Our list of phases has no other structure of this formula, so none was compared.", "r²SCAN leaves the 4f electron of trivalent Ce at the Fermi level, which can make an insulator a metal. A partly filled 4f shell has several states in r²SCAN, and a calculation can end in one that is up to 0.1 eV per atom above the lowest.", "A partly filled 5f shell has several states in r²SCAN, and a calculation can end in one that is up to 0.1 eV per atom above the lowest, with another gap and another ranking of the magnetic orders.", "The moments on plutonium are the spins alone, without the orbital moment, which opposes the spin and is usually as large or larger. The real moments on plutonium, and their order, may be quite different, or they may vanish. With five 5f electrons plutonium's real moment is about 1 μB at most, and with six it is zero, so a larger spin here doesn't mean a larger real moment.", "Plutonium has no stable isotope, so this crystal is radioactive.", "r²SCAN+rVV10 can choose the wrong magnetic order, or give one to a crystal that really has none.", "The moment on Ce is the spin alone, without the orbital moment, which opposes the spin and is usually larger."], "caution": "Some of these results are doubtful; see the notes after them.", "values": {"formation_energy_eV_per_atom": -1.57, "energy_above_hull_meV_per_atom": 0, "cohesive_energy_eV_per_atom": 4.68, "band_gap_eV": 0.2, "gap_is_direct": true, "least_direct_gap_eV": 0.2, "density_g_per_cm3": 7.26, "volume_Å3_per_atom": 27.32, "magnetic_order": "ferromagnetic", "kind_of_order_is_decided_in_this_method": false, "net_moment_μB_per_formula_unit": 11.0, "formation_energy_with_spin_orbit_eV_per_atom": -1.521, "band_gap_with_spin_orbit_eV": 0.25, "dimensions_of_bonding": 3, "is_polar": false, "nearest_neighbours_Å": {"Pu–S": 2.8, "Ce–S": 2.85, "Tl–S": 3.21}, "neighbours": {"Tl1": "6 S (2 at 3.21 and 4 at 3.25 Å) [TlS₆ octahedron, angles 79 to 101°]", "Tl2": "6 S (2 at 3.21, 2 at 3.25 and 2 at 3.26 Å) [TlS₆ octahedron, angles 79 to 101°]", "Ce": "6 S at 2.85 Å [CeS₆ octahedron, angles 85 to 95°]", "Pu": "6 S (4 at 2.80 and 2 at 2.81 Å) [PuS₆ octahedron, angles 84 to 95°]", "S1": "2 Pu at 2.80 Å, 1 Ce at 2.85 Å and 3 Tl (1 at 3.21 and 2 at 3.26 Å)", "S2": "2 Pu at 2.80 and 2.81 Å, 1 Ce at 2.85 Å and 3 Tl (1 at 3.21 and 2 at 3.25 Å)"}, "lowest_mixture_of_other_formulas": [{"formula": "TlPuS2", "space_group": "R-3m", "share_of_atoms": 0.667, "formation_energy_eV_per_atom": -1.515, "structure_is_from": "Alexandria"}, {"formula": "TlCeS2", "space_group": "R-3m", "share_of_atoms": 0.333, "formation_energy_eV_per_atom": -1.677, "structure_is_by_analogy": true}], "energy_above_that_mixture_meV_per_atom": -1}, "structure": {"cell": {"a": 7.14, "b": 12.47, "c": 7.749, "beta": 108.1}, "sites": [["Tl", "2a", 0, 0, 0], ["Tl", "4g", 0, 0.3337, 0], ["Ce", "2d", 0, 0.5, 0.5], ["Pu", "4h", 0, 0.1667, 0.5], ["S", "4i", 0.2283, 0, 0.7022], ["S", "8j", 0.2372, 0.331, 0.7038]], "relaxed_in": "r²SCAN+rVV10", "before_relaxation": {"source": "a calculated one from the Alexandria database", "space_group": "C2/m", "cell": {"a": 7.135, "b": 12.358, "c": 7.825, "beta": 107.69}, "sites": [["Tl", "2a", 0, 0, 0], ["Tl", "4g", 0, 0.3321, 0], ["Ce", "2d", 0, 0.5, 0.5], ["Pu", "4h", 0, 0.1666, 0.5], ["S", "4i", 0.2289, 0, 0.6962], ["S", "8j", 0.2337, 0.3317, 0.6963]]}}, "notes_on_the_results": {"notes": ["Through its 6 S, each Tl shares edges with 6 Tl, 2 Ce and 4 Pu, and corners with 2 Ce and 4 Pu. Through its 6 S, Ce shares edges with 6 Tl and 6 Pu, and corners with 6 Tl. Through its 6 S, Pu shares edges with 6 Tl, 3 Ce and 3 Pu, and corners with 6 Tl.", "The formation energy is relative to hcp Tl, fcc Ce, distorted δ-Pu (not its usual form, antiferromagnetic in r²SCAN+rVV10, unlike the real metal) and orthorhombic S₈.", "The magnetic order is undecided, since the states that were compared may fill their orbitals differently.", "The band gap is direct, at the zone-boundary point k = (0, 0, 0.5). Both edges of the gap belong to the majority spin. r²SCAN puts the filled 5f levels of plutonium too high and the empty ones too low, so the real gap may be much wider than r²SCAN's. Here k is in the reciprocal axes of the conventional cell.", "Spin–orbit coupling changes the gap by at most a third, and on average narrows the direct gaps by under a third of the least one, so the bands are taken not to be inverted by it."]}, "run_times": {"relaxation_and_ground_state": ["The learned potential PET-OMat, first guess at the structure, which DFT may not use (12 atoms): 8 s on 4 vCPUs (AMD EPYC).", "r²SCAN+rVV10 single point (12 atoms, 30 k-points, spin-polarised): 10 min on 4 vCPUs (Intel Xeon).", "r²SCAN+rVV10 single point, 15 runs (spin-polarised): from 20 s (12 atoms, 4×4×4 k-mesh, light settings) to 5.8 min (24 atoms, 32 k-points, light settings) on 16 vCPUs, summing to 31 min.", "r²SCAN+rVV10 relaxation, 5 runs (spin-polarised): from 2.1 min (12 atoms, 135 k-points, 2 steps) to 15 min (24 atoms, 32 k-points, 7 steps) on 16 vCPUs (Intel Xeon), summing to 37 min.", "r²SCAN+rVV10 relaxation (24 atoms, 81 k-points, spin-polarised, 9 steps): 45 min on 32 vCPUs (AMD EPYC).", "r²SCAN+rVV10 relaxation, with its SCF unconverged (24 atoms, 81 k-points, spin-polarised): 12 min on 16 vCPUs (Intel Xeon).", "r²SCAN+rVV10 single point with band energies, 3 runs (12 atoms, spin-polarised): from 85 s (36 k-points, bands at 15 k-points) to 2.8 min (162 k-points, bands at 130 k-points) on 16 vCPUs (Intel Xeon), summing to 6.5 min.", "r²SCAN+rVV10+SOC single point with band energies, 2 runs (12 atoms, 36 k-points): 4.7 min (bands at 15 k-points) and 11 min (with a search for the band edges over many further k-points) on 16 vCPUs (Intel Xeon).", "Together these used 52 vCPU-hours."]}}